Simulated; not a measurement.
{"formula": "Nb2PdSe2S4", "space_group": "C2/m", "property": "relaxed structure and formation energy", "method": {"name": "r²SCAN+rVV10", "program": "dft", "known_error": "On layered crystals in our tests, it missed measured formation enthalpies by 0.08 eV per atom and volumes by 1.9% on average. Its competing phases and elements may have used any of our builds. Put on one zero, their energies agreed within 0.13 meV per atom in nine of ten, but about one magnetic run in fifty ended in another state."}, "notes": ["A learned potential took the relaxation's first steps, and DFT finished it. No distortion of lower symmetry was looked for, except any that an order of spins or orbitals brings, so the crystal may be unstable against one.", "The hull is built from a list of measured and predicted phases of these elements, in the same method. Most of those were relaxed by a learned potential and then loosely by DFT, which in a few left the potential's cell as it was.", "In our tests the cohesive energies of 22 transition metals missed by 0.4 eV per atom on average, and a compound carries its elements' errors in proportion.", "The states at the Fermi level are averaged over about 0.1 eV.", "A label such as S1 counts that element's sites, in the structure's order.", "Our list of phases has no other structure of this formula, so none was compared."], "structure": {"cell": {"a": 12.221, "b": 3.307, "c": 9.982, "beta": 115}, "sites": [["Pd", "2a", 0, 0, 0], ["Nb", "4i", 0.3183, 0, 0.707], ["Se", "4i", 0.0026, 0, 0.2473], ["S", "4i", 0.2097, 0, 0.1251], ["S", "4i", 0.3334, 0, 0.4544]], "relaxed_in": "r²SCAN+rVV10", "before_relaxation": {"source": "a calculated one from the Open Quantum Materials Database", "space_group": "C2/m", "cell": {"a": 13.172, "b": 3.316, "c": 10.508, "beta": 119.32}, "sites": [["Pd", "2a", 0, 0, 0], ["Nb", "4i", 0.3213, 0, 0.7058], ["Se", "4i", 0.0061, 0, 0.2397], ["S", "4i", 0.2044, 0, 0.1355], ["S", "4i", 0.328, 0, 0.4613]]}}, "values": {"formation_energy_eV_per_atom": -0.924, "energy_above_hull_meV_per_atom": 0, "cohesive_energy_eV_per_atom": 4.89, "band_gap_eV": 0.0, "states_at_fermi_level_per_eV_per_atom": 0.16, "unenhanced_sommerfeld_coefficient_mJ_per_K2_per_mol_of_atoms": 0.38, "density_g_per_cm3": 5.25, "volume_Å3_per_atom": 20.31, "magnetic_order": "none", "dimensions_of_bonding": 2, "is_polar": false, "nearest_neighbours_Å": {"Pd–S": 2.33, "Pd–Se": 2.46, "Nb–S": 2.48}, "neighbours": {"Pd": "2 S at 2.33 Å, 2 Se at 2.46 Å and 4 Nb at 3.28 Å [PdS₂Se₂ square, angles 85 to 95°]", "Nb": "5 S (2 at 2.48, 2 at 2.50 and 1 at 2.61 Å), 2 Se at 2.62 Å and 2 Pd at 3.28 Å", "Se": "1 Pd at 2.46 Å and 2 Nb at 2.62 Å", "S1": "1 Pd at 2.33 Å and 2 Nb at 2.48 Å", "S2": "3 Nb (2 at 2.50 and 1 at 2.61 Å)"}, "shortest_distances_of_other_pairs_Å": {"Pd–Pd": 3.31, "Nb–Nb": 3.31}, "lowest_mixture_of_other_formulas": [{"formula": "NbS2", "space_group": "P6_3/mmc", "share_of_atoms": 0.667, "formation_energy_eV_per_atom": -1.225, "structure_is_from": "the Materials Project"}, {"formula": "PdSe2", "space_group": "P-3m1", "share_of_atoms": 0.333, "formation_energy_eV_per_atom": -0.323, "structure_is_by_analogy": true}], "energy_above_that_mixture_meV_per_atom": 0}, "notes_on_the_results": {"notes": ["Through its 2 Se and 2 S, Pd shares edges with 4 Nb. Through its 2 Se and 5 S, Nb shares faces with 2 Nb, and edges with 2 Pd and 2 Nb.", "The strongest bonds, judged by their lengths, form layers, and the shortest contact between those is S–S at 3.47 Å.", "The formation energy is relative to fcc Pd (ferromagnetic in r²SCAN+rVV10, unlike the real metal; the moments lower that metal by about 10 meV per Pd atom), bcc Nb, trigonal Se and orthorhombic S₈.", "The PdSe₂ in the mixture lies 9 meV per atom below a measured form, which is in space group Pbca (COD 1539273).", "No lower state came from starting with parallel spins.", "It has no gap, as the valence and conduction bands overlap, by at least 0.57 eV."]}, "run_times": {"relaxation_and_ground_state": ["The learned potential PET-MAD, first guess at the structure, which DFT may not use (9 atoms): 18 s on 4 vCPUs (AMD EPYC).", "r²SCAN+rVV10 single point, 2 runs (9 atoms): 11 s (225 k-points, light settings) and 14 s (54 k-points, spin-polarised) on 4 vCPUs (AMD EPYC).", "r²SCAN+rVV10 single point, 2 runs (9 atoms, 225 k-points, spin-polarised, light settings): 9 to 11 s each on 16 vCPUs (AMD EPYC).", "r²SCAN+rVV10 relaxation, 3 runs (9 atoms): from 10 s (225 k-points, 2 steps) to 16 s (480 k-points, 5 steps) on 16 vCPUs (AMD EPYC), summing to 40 s.", "r²SCAN+rVV10 single point with band energies, 4 runs (9 atoms, 288 k-points): from 8 s (bands at 40 k-points) to 25 s (bands at 1,216 k-points) on 16 vCPUs (AMD EPYC), summing to 56 s.", "Together these used 34 vCPU-minutes."]}}